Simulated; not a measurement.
{"formula": "HfTiI6", "space_group": "C2/m", "property": "altermagnetism and spin splitting", "method": {"name": "r²SCAN+U+rVV10 (U = 1.4 eV on Ti)", "program": "dft", "known_error": "Its classing of a given order agreed with a second analysis for all 137 antiferromagnets in our tests, so it is as sure as the calculated order and structure."}, "notes": ["These values belong to the calculated collinear order, which may well not be the real one, and another order would have others.", "In the calculated order, spins are opposed in all of the Ti–Ti pairs at 6.77 Å and in none at 7.21 Å. The real crystal's pattern can be another.", "The values leave out spin–orbit coupling.", "The remaining notes are on the crystal's structure and ground state.", "In our tests on five chlorides and bromides, the gap in r²SCAN with a U was up to 1.5 eV too narrow.", "r²SCAN+U+rVV10 can choose the wrong magnetic order, or give one to a crystal that really has none.", "With a U, an order of the d orbitals can distort a crystal far more than it really does."], "structure": {"cell": {"a": 7.21, "b": 12.49, "c": 6.774, "beta": 90.23}, "sites": [["Hf", "2a", 0, 0, 0], ["Ti", "2c", 0, 0, 0.5], ["I", "4i", 0.3216, 0, 0.2439], ["I", "8j", 0.1589, 0.161, 0.7541]], "relaxed_in": "r²SCAN+U+rVV10 (U = 1.4 eV on Ti)", "starting_structure": "a calculated one from the Open Quantum Materials Database"}, "values": {"is_altermagnet": false, "largest_spin_moment_within_a_sphere_μB": 1.52}, "ground_state": {"method": "r²SCAN+U+rVV10", "program": "dft", "energy_above_hull_meV_per_atom": 0, "magnetic_order": "antiferromagnetic"}, "notes_on_the_results": {"notes": ["It isn't an altermagnet, since a translation takes one spin's atoms to the other's, which makes the two spins' bands the same at every k-point. None of the orders that were searched is one.", "The remaining notes are on the crystal's structure and ground state.", "The crystal's structure is within 0.1 Å of space group P-31m.", "The crystal's relaxation began in space group P-31m with 8 atoms in the primitive cell, and didn't keep that symmetry."]}}